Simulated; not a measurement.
{"formula": "GdVO3", "space_group": "Pc", "property": "refractive index and optical absorption", "method": {"name": "r²SCAN+U by independent particles, moved to HSE06's gap, without excitons, local fields, phonons or spin–orbit coupling", "program": "dft", "known_error": "We have no test on magnets, and in our tests on 54 other crystals with direct gaps over 1.2 eV, it missed the refractive index measured below the gap by 3% on average."}, "notes": ["HSE06 can hold up moments and open a false gap in a compound that is really a metal, as many with one d electron or a mixed valence are.", "The onsets share the error of HSE06's gap. In our tests on 44 magnetic insulators of 3d metals, HSE06 missed the measured gap, mostly an edge of absorption, by 0.7 eV on average, and was usually too wide.", "The remaining notes are on the crystal's structure and ground state.", "In our tests on oxides, the gap in r²SCAN with a U missed measured ones by 0.5 eV on average, and was about as often too wide as too narrow.", "r²SCAN+U can choose the wrong magnetic order, or give one to a crystal that really has none.", "With a U, an order of the d orbitals can distort a crystal far more than it really does."], "caution": "Some of these results are doubtful; see the notes after them.", "values": {"refractive_index_at_long_wavelengths": 2.25, "electronic_permittivity": 5.06, "refractive_index_at_589_nm": 2.38, "refractive_index_at_589_nm_by_polarisation": {"at 25° from a": 2.35, "along b": 2.38, "at 26° from c": 2.41}, "birefringence_at_long_wavelengths": 0.053, "birefringence_at_589_nm": 0.057, "abbe_number": null, "onset_of_direct_absorption_at_1_per_μm_eV": 2.34, "onset_above_band_gap_eV": 0.29, "onset_of_direct_absorption_at_10_per_μm_eV": 2.94, "direct_absorption_at_589_nm_per_μm": 0.054, "efficiency_of_an_ideal_solar_cell_0.5_μm_thick_by_direct_absorption_percent": 13.5}, "structure": {"cell": {"a": 3.996, "b": 3.893, "c": 7.714, "beta": 90.51}, "sites": [["Gd", "2a", 0, 0.1117, 0], ["V", "2a", 0.4984, 0.4467, 0.2988], ["O", "2a", 0.4934, 0.4716, 0.0525], ["O", "2a", 0.4992, 0.0408, 0.815], ["O", "2a", 0.9974, 0.4175, 0.315]], "relaxed_in": "r²SCAN+U (U = 1 eV on V)", "starting_structure": "a calculated one from the Open Quantum Materials Database"}, "ground_state": {"method": "r²SCAN+U", "program": "dft", "energy_above_hull_meV_per_atom": 196, "magnetic_order": "antiferromagnetic"}, "notes_on_the_results": {"notes": ["Every transition is moved up by 1.31 eV, which makes the least direct gap 2.05 eV, as in HSE06. That is also its band gap, to within 0.02 eV.", "The transition across r²SCAN+U's least direct gap is forbidden or nearly so: its Kane energy 2|p|²/m is under 0.01 eV. The first transition at that point whose mean Kane energy is 1 eV or more lies 3.02 eV higher.", "Some polarisation reaches 1 per μm at 2.28 eV, and at 2.49 eV all of them do, a spread of 0.20 eV. The first polarisation lies at 20° from c and the last along b, 90° apart.", "Up to 9 eV, the mean ε₂, smoothed, has peaks of 2.1 at 3.1 eV and 3.9 at 5.3 eV.", "Light of 589 nm lies above the direct gap, so the index there is the real part of a complex one, which we haven't tested and which can change fast with the wavelength. The mean index rises by 0.1109 from 656 to 486 nm, for an Abbe number of 12.5, which doesn't count, since the crystal absorbs at or near those wavelengths.", "Sunlight (AM1.5G) offers 13.6 mA/cm² above the band gap of 2.05 eV, of which a film 500 nm thick on a mirror, with no reflection at its front, absorbs 8.5. With only the radiative loss of a perfect absorber with that gap, a film's efficiency would be 13.5%. That is as uncertain as the absorption near the edge.", "The shift exceeds the gap that it corrects, so the strength of the absorption near the edge is uncertain. Where that absorption is strong, the index is uncertain too, even at long wavelengths. In a magnet one shift for all transitions is crude, and those within an ion's own shell, which colour many such crystals, are missing. r²SCAN+U misplaces the f levels of Gd, so the transitions from or to them are unreliable.", "The remaining notes are on the crystal's structure and ground state.", "The crystal's structure is within 0.1 Å of space group Pmc2_1.", "The crystal's relaxation began in space group P4mm with 5 atoms in the primitive cell, and didn't keep that symmetry.", "The crystal lies 196 meV per atom above another structure of this formula, one from the Materials Project in space group Pnma."]}, "run_times": {"this_property": ["HSE06 single point with band energies (20 atoms, 32 k-points, bands at 2 k-points, spin-polarised): 91 s on 16 vCPUs (AMD EPYC).", "r²SCAN+U single point with independent-particle optics, 2 runs (20 atoms, 168 k-points, spin-polarised): 5.2 min (1 k-point for the optics, 94 empty bands) and 61 min (123 empty bands) on 16 vCPUs (AMD EPYC).", "Together these used 18 vCPU-hours."]}}